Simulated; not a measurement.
{"formula": "LaP", "space_group": "Fm-3m", "property": "Seebeck coefficient against doping and temperature", "of": {"carriers": "holes"}, "method": {"name": "Boltzmann equation at a constant relaxation time, on r²SCAN's bands with spin–orbit coupling and without rVV10", "program": "The DFT code and BoltzTraP2 26.3.1", "known_error": "In our tests on six undoped semimetals at 300 K, it had the wrong sign in four, and missed the measured coefficients by 9 to 177 μV/K. In later tests with the DFT code on ScAs and WSi₂, whose bands overlap by over 1 eV, it had the right signs, and missed their small coefficients by up to 7 μV/K. In our tests on 18 doped crystals with gaps under 1 eV in r²SCAN, it missed 76 measured coefficients by 24 μV/K in the median, and nine in ten by under 100."}, "notes": ["BoltzTraP2 interpolated the bands from 156 k-points that symmetry leaves distinct, and misses further points near the edges by about 2 meV.", "The undoped values hang on the gap, and the coefficient above all on the assumption that electrons and holes have the same relaxation time.", "Each mass is that of one parabolic band with as many holes and the same conductivity or Seebeck coefficient. Those are of the holes alone, and count the undoped crystal's own among them.", "While one sign of carrier conducts, the coefficient depends on how the relaxation time changes with energy, and not on its length. The second set of values has scattering in proportion to the density of states, which in doped crystals missed measurements by more, nearly always falling short, and sometimes had the wrong sign.", "Doping only moves the Fermi level in the static crystal's bands, which is crude at 10²¹ per cm³. Phonon drag and polarons are left out, and whether the crystal can be so doped or so heated isn't calculated."], "caution": "Some of these results are doubtful; see the notes after them.", "structure": {"cell": {"a": 6.05}, "sites": [["La", "4a", 0, 0, 0], ["P", "4b", 0.5, 0.5, 0.5]], "relaxed_in": "r²SCAN+rVV10", "starting_structure": "a measured one from the Crystallography Open Database"}, "values": {"net_doping_per_cm3": [1e+18, 1e+19, 1e+20, 1e+21], "seebeck_coefficient_microvolt_per_K": {"300 K": [-92, 105, 124, 65], "600 K": [-62, -23, 183, 120], "900 K": [-33, -18, 123, 161]}, "seebeck_coefficient_with_scattering_by_density_of_states_microvolt_per_K": {"300 K": [-135, -23, 56, 12], "600 K": [-110, -103, 19, 34], "900 K": [-98, -97, -64, 47]}, "conductivity_over_relaxation_time_1e18_per_ohm_m_s": {"300 K": [0.92, 0.98, 6.0, 60], "600 K": [4.2, 4.0, 6.7, 58], "900 K": [9.7, 9.5, 10, 55]}, "undoped_seebeck_coefficient_microvolt_per_K": {"300 K": -111, "600 K": -66, "900 K": -35}, "undoped_seebeck_coefficient_with_scattering_by_density_of_states_microvolt_per_K": {"300 K": -140, "600 K": -110, "900 K": -98}, "undoped_conductivity_over_relaxation_time_1e18_per_ohm_m_s": {"300 K": 0.97, "600 K": 4.3, "900 K": 9.7}, "undoped_carriers_of_each_sign_per_cm3": {"300 K": 3.8e+18, "600 K": 2.1e+19, "900 K": 5.4e+19}, "fermi_level_below_the_valence_band_top_eV": {"300 K": [-0.03, 0.0, 0.09, 0.28], "600 K": [-0.05, -0.03, 0.05, 0.26], "900 K": [-0.07, -0.06, 0.01, 0.23]}, "conductivity_mass_in_electron_masses": {"300 K": [0.43, 0.43, 0.47, 0.47], "600 K": [0.46, 0.46, 0.47, 0.49], "900 K": [0.49, 0.49, 0.49, 0.51]}, "seebeck_mass_in_electron_masses": {"300 K": [0.79, 0.81, 1.0, 2.2], "600 K": [1.2, 1.2, 1.4, 2.3], "900 K": [1.7, 1.7, 1.8, 2.3]}, "highest_power_factor_over_relaxation_time_1e10_W_per_m_K2_s": {"300 K": 25, "600 K": 83, "900 K": 140}, "doping_at_that_power_factor_per_cm3": {"300 K": 1e+21, "600 K": 1e+21, "900 K": 1e+21}, "seebeck_coefficient_at_that_power_factor_microvolt_per_K": {"300 K": 65, "600 K": 120, "900 K": 161}, "with_a_coefficient_of_at_least_100_microvolt_per_K": {"highest_power_factor_over_relaxation_time_1e10_W_per_m_K2_s": {"300 K": 12}, "doping_at_that_power_factor_per_cm3": {"300 K": 2e+20}, "seebeck_coefficient_at_that_power_factor_microvolt_per_K": {"300 K": 101}}, "gap_of_these_bands_eV": 0.05}, "ground_state": {"method": "r²SCAN+rVV10", "program": "dft", "energy_above_hull_meV_per_atom": 0, "magnetic_order": "none"}, "notes_on_the_results": {"notes": ["The undoped crystal's own electrons and holes change the coefficient by 10 μV/K or more up to 10¹⁹ per cm³ at 300 K, up to 10²⁰ at 600 K and up to 10²⁰ at 900 K, and the second set's often at heavier doping and lower temperature too. Those values, of which some even have their sign reversed, hang on the gap, and on giving electrons and holes the same relaxation time. r²SCAN usually makes a gap too narrow. HSE06 gives these bands a gap of 0.07 eV.", "The bands have a gap of 0.05 eV, against a gap of 0.08 eV without spin–orbit coupling. A narrow gap or an overlap can change much with the method, and these results with it. r²SCAN puts empty f bands too low and filled ones too high, so these results would be unreliable if the narrow f bands of La lay near a band edge, which this calculation doesn't tell.", "Within 0.3 eV of their top, the valence bands have maxima at Γ (one valley, shared by 2 bands), at Γ (one valley, 0.10 eV lower) and at X (3 valleys, 0.19 eV lower). Valleys with a barrier of under 15 meV between them count as one.", "If the real crystal has a gap, even HSE06 may leave it too narrow or closed, since the structure was relaxed without one, which can move the bonds that set it.", "The highest power factor is sought among the dopings of 10¹⁷ to 10²¹ per cm³ that give the coefficient the carriers' own sign, and leave the Fermi level within 0.5 eV of the gap. At 300, 600 and 900 K it is still rising at one of those limits. At 300 K its coefficient is under 100 μV/K in size, so the carriers' own conduction of heat would leave a poor thermoelectric.", "The remaining notes are on the crystal's structure and ground state.", "The ground state's bands, in r²SCAN+rVV10, touch or overlap only slightly, and that functional can close a real gap."]}, "run_times": {"this_property": ["r²SCAN single point, 2 runs (2 atoms): 4 s (6×6×6 k-mesh) and 7 s (16×16×16 k-mesh) on 4 vCPUs (AMD EPYC).", "r²SCAN single point with band energies, 3 runs (2 atoms, 9×9×9 k-mesh): from 4 s (bands at 3 k-points) to 6 s (bands at 132 k-points) on 4 vCPUs (AMD EPYC), summing to 15 s.", "r²SCAN+SOC single point with band energies, 4 runs (2 atoms, 1,024 k-points): from 7 s (bands at 35 k-points) to 8 s (bands at 60 k-points) on 4 vCPUs (AMD EPYC), summing to 30 s.", "BoltzTraP2, band interpolation and Boltzmann transport (2 atoms, 4 bands, 156 irreducible k-points): 15 s on 4 vCPUs (AMD EPYC).", "BoltzTraP2, band interpolation and search for valleys (2 atoms, 4 bands, 156 irreducible k-points): 25 s on 4 vCPUs (AMD EPYC).", "Together these used 6.4 vCPU-minutes."]}}